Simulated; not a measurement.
{"formula": "BaAgTeSe3", "space_group": "P2_1/m", "property": "Bader charges", "method": {"name": "r²SCAN+rVV10, with Bader's analysis of the density", "program": "our DFT code", "known_error": "In our tests on over 100 crystals, our DFT code's and VASP's mean charges of an element differed by 0.01 e in the median, and by about 0.3 e at most, in perchlorates, where our DFT code's match a calculation with all the electrons."}, "notes": ["Sites are numbered by element in the order of the structure's list, and are given only where an element's atoms differ by 0.05 e or more.", "A Bader charge is not an oxidation state: in a salt it's usually smaller, and in an alloy it also counts how the atoms share the space.", "Our own script averages the atoms' charges, and gives any maximum of the density on a bond between two like atoms of a non-metal or metalloid to those atoms.", "Electrons between the atoms, as in an electride, count as an atom's unless the density has a maximum there.", "The values leave out spin–orbit coupling."], "caution": "The crystal's structure or ground state is in some doubt; see the notes after the results.", "structure": {"cell": {"a": 7.848, "b": 4.653, "c": 9.692, "beta": 108.94}, "sites": [["Ag", "2e", 0.0996, 0.25, 0.0908], ["Ba", "2e", 0.2574, 0.25, 0.7905], ["Te", "2e", 0.7255, 0.25, 0.6135], ["Se", "2e", 0.0933, 0.25, 0.3824], ["Se", "2e", 0.5549, 0.25, 0.3434], ["Se", "2e", 0.732, 0.25, 0.961]], "relaxed_in": "r²SCAN+rVV10", "starting_structure": "a calculated one from the Alexandria database"}, "values": {"mean_charges_e": {"Ag": 0.25, "Ba": 1.45, "Te": 0.61, "Se": -0.77}, "charges_of_unlike_sites_e": {"Se1": -0.65, "Se2": -0.71, "Se3": -0.96}, "mean_basin_volumes_Å3": {"Ag": 20.7, "Ba": 27.4, "Te": 26.2, "Se": 31.0}}, "ground_state": {"method": "r²SCAN+rVV10", "program": "our DFT code", "energy_above_hull_meV_per_atom": 111, "magnetic_order": "none"}, "notes_on_the_results": {"notes": ["The remaining notes are on the crystal's structure and ground state.", "The crystal's strongest bonds, judged by their lengths, formed layers before its relaxation, and now form a three-dimensional network."]}, "run_times": {"this_property": ["Our DFT code, r²SCAN+rVV10 single point with Bader charges (12 atoms, 270 k-points): 36 s on 16 vCPUs (Intel Xeon)."]}}